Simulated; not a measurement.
{"formula": "MgRh2Ir", "space_group": "Cmmm", "property": "Bader charges", "method": {"name": "r²SCAN, with Bader's analysis of the density", "program": "our DFT code", "known_error": "In our tests on over 100 crystals, our DFT code's and VASP's mean charges of an element differed by 0.01 e in the median, and by about 0.3 e at most, in perchlorates, where our DFT code's match a calculation with all the electrons."}, "notes": ["A Bader charge is not an oxidation state: in a salt it's usually smaller, and in an alloy it also counts how the atoms share the space.", "Our own script averages the atoms' charges, and gives any maximum of the density on a bond between two like atoms of a non-metal or metalloid to those atoms.", "Electrons between the atoms, as in an electride, count as an atom's unless the density has a maximum there.", "The values leave out spin–orbit coupling."], "caution": "The crystal's structure or ground state is in some doubt; see the notes after the results.", "structure": {"cell": {"a": 5.472, "b": 7.574, "c": 2.743}, "sites": [["Mg", "2a", 0, 0, 0], ["Rh", "4f", 0.25, 0.25, 0.5], ["Ir", "2b", 0.5, 0, 0]], "relaxed_in": "r²SCAN", "starting_structure": "a calculated one from the Alexandria database"}, "values": {"mean_charges_e": {"Mg": 1.61, "Rh": -0.55, "Ir": -0.5}, "mean_basin_volumes_Å3": {"Mg": 5.0, "Rh": 17.2, "Ir": 17.4}}, "ground_state": {"method": "r²SCAN", "program": "our DFT code", "energy_above_hull_meV_per_atom": 17, "magnetic_order": "none"}, "notes_on_the_results": {"notes": ["The remaining notes are on the crystal's structure and ground state.", "Learned potentials relaxed some other structures of this formula and put them higher, and DFT didn't calculate them, so one may still be lower."]}, "run_times": {"this_property": ["Our DFT code, r²SCAN single point with Bader charges (4 atoms, 3,456 k-points): 29 s on 4 vCPUs (AMD EPYC)."]}}